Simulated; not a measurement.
{"formula": "GaSi3C3N", "space_group": "Pm", "property": "orbital make-up of the electronic states", "method": {"name": "r²SCAN, with Löwdin's projections of the states", "program": "our DFT code", "known_error": "In our tests on 61 crystals, our DFT code and VASP agreed within 0.05 eV on a centre and 1 point on a share nine times in ten, but another choice of orbitals often changes a share by 10 to 60% of itself, and typically moves a centre by 0.1 eV, or by 0.3 for an early metal's d and 0.7 for a metal's p."}, "notes": ["Our DFT code projects the states on free atoms' orbitals, made orthogonal by Löwdin's method, and our own script averages over energy, so counts and shares are approximate.", "A shell's centre is the mean energy of the middle 80% of its filled states, over all its element's atoms, and its marks are the means around their 10% and 90% points. Its count includes its share of the bonds, so a formally empty shell has one too.", "Energies are from the valence-band top, and states are counted down to −12 eV, or −17 for Ga 4s. A shell may have gaps between its marks, so its centre is a mean and needn't be a level. Weight in a distant band can pull a mark far out, and the centre too.", "The shares of the highest filled and the lowest empty state are means over any states that are degenerate with them. Those within 0.3 eV can differ, since a flatter band nearby can outweigh that state.", "The remaining notes are on the crystal's structure and ground state.", "The gap in r²SCAN is typically 20 to 30% too narrow, by our tests."], "caution": "Some of these results are doubtful; see the notes after them.", "structure": {"cell": {"a": 5.072, "b": 3.092, "c": 5.364, "beta": 90.24}, "sites": [["Ga", "1a", 0, 0, 0], ["Si", "1a", 0.4933, 0, 0.6675], ["Si", "1b", 0.5005, 0.5, 0.1738], ["Si", "1b", 0.9893, 0.5, 0.5014], ["C", "1a", 0.3956, 0, 0.0061], ["C", "1a", 0.8629, 0, 0.652], ["C", "1b", 0.3637, 0.5, 0.5009], ["N", "1b", 0.8582, 0.5, 0.1903]], "relaxed_in": "r²SCAN", "starting_structure": "a calculated one from the Alexandria database"}, "values": {"filled_shells": {"Ga 4s": {"electrons_per_atom": 0.7, "centre_eV": -6.67, "lower_mark_eV": -12.6, "upper_mark_eV": -2.7}, "Ga 4p": {"electrons_per_atom": 1.1, "centre_eV": -3.74, "lower_mark_eV": -9.0, "upper_mark_eV": -1.0}, "Si 3p": {"electrons_per_atom": 1.6, "centre_eV": -4.89, "lower_mark_eV": -10.9, "upper_mark_eV": -1.6}, "C 2p": {"electrons_per_atom": 3.8, "centre_eV": -3.26, "lower_mark_eV": -7.1, "upper_mark_eV": -0.9}, "N 2p": {"electrons_per_atom": 4.3, "centre_eV": -4.39, "lower_mark_eV": -7.5, "upper_mark_eV": -1.5}}, "shares_within_0.3_eV_of_the_valence_band_top_percent": {"C 2p": 77, "N 2p": 12, "Si 3p": 6, "Ga 4p": 1, "the rest": 4}, "shares_within_0.3_eV_of_the_conduction_band_bottom_percent": {"Si 3p": 34, "Ga 4p": 23, "N 2p": 2, "C 2p": 2, "the rest": 39}, "shares_of_the_highest_filled_state_percent": {"C 2p": 82, "N 2p": 10, "Si 3p": 4, "the rest": 4}, "shares_of_the_lowest_empty_state_percent": {"Si 3p": 35, "Ga 4p": 23, "N 2p": 1, "C 2p": 1, "the rest": 40}}, "ground_state": {"method": "r²SCAN", "program": "our DFT code", "energy_above_hull_meV_per_atom": 43, "magnetic_order": "none"}, "notes_on_the_results": {"notes": ["What a shell has below the lowest energy that is counted, as in the 2s bands of N, O and F, is left out, so its count can be short. That limit may run through a band here, so the marks and centres of Si 3p may depend on it.", "The rest of the states lies in shells that aren't named, such as most elements' outer s, or in no orbital, as between the atoms. At the lowest empty state it is so large that the named shells are a poor description."]}, "run_times": {"this_property": ["Our DFT code, r²SCAN single point with density of states (8 atoms, 200 k-points, 2,178-point k-mesh for the density of states): 15 s on 16 vCPUs (AMD EPYC)."]}}